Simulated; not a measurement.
{"formula": "Mg2GaSbN4", "space_group": "Pmn2_1", "property": "point defect", "of": {"defect": "C on N's site", "site": ["N", "4b", 0.2482, 0.1757, 0.6063]}, "method": {"name": "DD-RSH-CAM supercell at one k-point, with the atoms held where r²SCAN left them after a search in PBEsol, and corrected for its size", "program": "VASP 6.6.1, with our DFT code for the band gap and the permittivities, and pydefect 0.10.1 for the correction", "known_error": "Four deep acceptors' levels were 0.4 to 1.2 eV deeper than measured."}, "notes": ["The remaining notes are on the crystal's structure and ground state.", "The gap in r²SCAN is typically 20 to 30% too narrow, by our tests."], "caution": "Some of these results are doubtful; see the notes after them.", "values": {"host_band_gap_eV": 3.22, "stable_charges": null, "transition_levels": [{"charges": "+2/0", "above_valence_band_eV": null, "below_conduction_band_eV": null}, {"charges": "0/-1", "above_valence_band_eV": 2.27, "below_conduction_band_eV": 0.96}]}, "structure": {"cell": {"a": 6.55, "b": 5.872, "c": 5.34}, "sites": [["Mg", "4b", 0.2497, 0.1658, 0], ["Ga", "2a", 0, 0.3377, 0.4949], ["Sb", "2a", 0, 0.6579, 0.9945], ["N", "2a", 0, 0.3436, 0.1298], ["N", "2a", 0, 0.6499, 0.6212], ["N", "4b", 0.2482, 0.1757, 0.6063]], "relaxed_in": "r²SCAN", "starting_structure": "a calculated one from the Alexandria database"}, "ground_state": {"method": "r²SCAN", "program": "our DFT code", "energy_above_hull_meV_per_atom": 0, "magnetic_order": "none"}, "notes_on_the_results": {"notes": ["Charges from +3 to −1 were calculated, in a supercell of 64 atoms whose images lie 10.3 Å apart. There, at one mean-value k-point, away from Γ, VASP relaxed 18 defect structures with PBEsol, and then, with r²SCAN, the best at each charge that the defect held. A relaxation stops, often at its first step in the second functional, once it is predicted to gain under 4 meV more in the first or 8 meV in the second, and that gain is counted. One that runs out of steps may have up to 50 meV left. The size correction (after Kumagai and Oba) uses a static permittivity of 7.9 to 9.8 by axis. Of three sites it is on the one that is lowest at a charge of −1, by 0.19 and 0.23 eV in PBEsol. Its other charges were started only there, and on another site its levels may differ.", "VASP then ran DD-RSH-CAM on five of the defect's structures and on the perfect cell, with the atoms held. Those are the states that were stable in r²SCAN or might become so, and the hybrid hasn't tested any other charge. The valence-band top is the perfect cell's highest level, moved by r²SCAN's step from its k-point to the true top, and the gap of 3.2 eV is DD-RSH-CAM's by our DFT code. These values leave out spin–orbit coupling, which hardly changes the ground state's gap. DD-RSH-CAM's share of exact exchange falls from 100% at short range to 19% at long range, which is the inverse of the crystal's electronic permittivity, and is half way between at 0.4 Å.", "The study in r²SCAN has these doubts. The closed shell at a charge of +1 came out unstable beside a stable open one, from whose structure it wasn't started. So a lower form or spin of it may have been missed, and its energy and levels aren't settled. The hybrid ran only on its structures, so a level beside a charge of +1 isn't settled here either.", "As the Fermi level rises through the gap, the defect's charge seems to go from +2 to 0, then −1. (+2/0) isn't settled, and came out 1.03 eV above the valence-band top and 2.19 eV below the conduction-band bottom. It takes more than one electron at once (negative U), and there the charge +1 lies 0.61 eV higher. (0/−1) lies 2.27 eV above the valence-band top and 0.96 eV below the conduction-band bottom.", "Counting from the valence-band top, the study from r²SCAN's energies, in HSE06's gap of 2.6 eV, has (+2/0) at 0.55 eV; (0/−1) at 1.81 eV. That puts (+2/0) 2.09 eV and (0/−1) 0.83 eV below HSE06's conduction-band bottom. Not all of that study's levels are settled.", "At a charge of −1, it has 1 Ga at 1.95 Å, 1 Sb at 2.02 Å and 2 Mg at 2.09 to 2.13 Å, where N had 1 Ga at 1.98 Å, 1 Sb at 2.01 Å and 2 Mg at 2.09 Å. At a charge of 0, with one unpaired electron and 62% of the atoms' spin on one C, it has 1 Ga at 1.99 Å, 1 Sb at 2.07 Å and 2 Mg at 2.15 to 2.23 Å, where N had 1 Ga at 1.98 Å, 1 Sb at 2.01 Å and 2 Mg at 2.09 Å. At a charge of +2, with one unpaired electron and 55% of the atoms' spin on one C and one Sb, it has 1 N at 1.23 Å and 1 Ga at 1.98 Å, where N had 1 Ga at 1.98 Å, 1 Sb at 2.01 Å and 2 Mg at 2.09 Å (of which 2 Mg are now 2.94 to 4.48 Å away and 1 Sb is now 3.20 Å away), and lies 2.2 Å off the site, and one Ga atom has moved 0.7 Å off its site.", "At a charge of +3, DD-RSH-CAM leaves a force of 1.6 eV/Å, net of any in the perfect cell, on an atom of a localised state that misses being stable by 0.24 eV, so that state might gain up to some tenths of an eV by relaxing.", "At a charge of +2 it has moved so far that it is really an interstitial beside a vacancy. Only the nearest neighbours are listed, so longer bonds may be left out."]}, "run_times": {"this_property": ["Our DFT code, r²SCAN DFPT permittivity and Born charges with their ground state (16 atoms, 72 k-points, 336-point k-mesh for the density and further k-points of its own for the field's response): 70 s on 16 vCPUs (AMD EPYC).", "Our DFT code, RPA@r²SCAN dielectric matrix at one q-point with its ground state (16 atoms, 2 k-points, 857 empty bands, 150 eV screening cutoff): 16 s on 16 vCPUs (AMD EPYC).", "Our DFT code, DD-RSH-CAM single point (16 atoms, 54 k-points): 57 s on 16 vCPUs (AMD EPYC).", "Our DFT code, DD-RSH-CAM's screened stand-in single point with band energies (16 atoms, 54 k-points, bands at 2 k-points): 91 s on 16 vCPUs (AMD EPYC).", "Our DFT code, r²SCAN single point (16 atoms, 48 k-points): 5 s on 4 vCPUs (AMD EPYC 9R45).", "Our DFT code, HSE06 single point with band energies (16 atoms, 54 k-points, bands at 2 k-points): 60 s on 16 vCPUs (AMD EPYC).", "Our DFT code, r²SCAN single point with band energies (16 atoms, 108 k-points, bands at 4 k-points): 16 s on 4 vCPUs (AMD EPYC).", "Our DFT code, r²SCAN DFPT Γ-point phonons, permittivity and Born charges with their ground state (16 atoms, 72 k-points, 336-point k-mesh for the density and further k-points of its own for the field's response): 1.8 min on 16 vCPUs (AMD EPYC).", "pydefect, finite-size charge corrections, 23 runs: 2 to 4 s each on 4 vCPUs (Intel Xeon), summing to 50 s.", "Its runs, timed or not, include those on the perfect crystal, and the semilocal search for the defect's structures."]}}